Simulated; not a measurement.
{"formula": "CaBi2FeO6", "space_group": "R3", "property": "spontaneous polarisation and its reversal", "method": {"name": "r²SCAN+U (U = 2.5 eV on Fe), with a search for a non-polar structure from which the Berry phase could be followed, at 0 K", "program": "The DFT code, with our own scripts for that search", "known_error": "The error of these figures isn't known, since our tests against measurement counted no such run."}, "notes": ["References were sought only in the cell of the crystal's magnetic order. An antipolar order that needs a larger cell wasn't tried, and could lie far lower, even below the crystal.", "The values leave out spin–orbit coupling.", "The remaining notes are on the crystal's structure and ground state.", "In our tests on oxides, the gap in r²SCAN with a U missed measured ones by 0.5 eV on average, and was about as often too wide as too narrow.", "r²SCAN+U can choose the wrong magnetic order, or give one to a crystal that really has none."], "caution": "Some of these results are doubtful; see the notes after them.", "structure": {"cell": {"a": 5.705, "c": 14.841}, "sites": [["Ca", "3a", 0, 0, 0], ["Bi", "3a", 0, 0, 0.2153], ["Bi", "3a", 0, 0, 0.7224], ["Fe", "3a", 0, 0, 0.5083], ["O", "9b", 0.0001, 0.7266, 0.6071], ["O", "9b", 0.0075, 0.4047, 0.7811]], "relaxed_in": "r²SCAN+U (U = 2.5 eV on Fe)", "starting_structure": "a calculated one from the Alexandria database"}, "values": {"spontaneous_polarisation_μC_per_cm2": null, "switching_barrier_upper_bound_meV_per_atom": null, "polar_well_depth_upper_bound_meV_per_atom": null, "ideal_switching_field_upper_bound_MV_per_cm": null}, "ground_state": {"method": "r²SCAN+U", "program": "dft", "energy_above_hull_meV_per_atom": 86, "magnetic_order": "antiferromagnetic", "kind_of_order_is_decided_in_this_method": false}, "notes_on_the_results": {"notes": ["Those differ slightly, which adds to the error of any difference between the runs, and can by itself fail a check.", "No polarisation or barrier is given. The reference is a non-polar structure halfway to the reversed crystal, but a point on the way to it came out with no gap, or one under 0.15 eV, which in a magnet may be a failing of the calculation. Each atom is taken straight to a nearby place of its kind in the reversed copy, so routes on which a group turns far, and most on which layers slide, aren't tried.", "Relaxed with its symmetry held, the reference has space group P-1, and came out 1.6 meV per atom below the crystal.", "With its own axes and origin, it has a = 5.515 Å, b = 5.673 Å, c = 5.792 Å, alpha = 61.69°, beta = 64.52° and gamma = 65.42°, with Ca at 1a (0, 0, 0), Bi at 2i (0.2836, 0.2883, 0.2719), Fe at 1h (0.5, 0.5, 0.5), O at 2i (0.1946, 0.6739, 0.3589), O at 2i (0.3056, 0.6399, 0.8417) and O at 2i (0.3733, 0.1802, 0.6778).", "This reference did relax, but we give no depth for the polar well where a calculation on its route failed or is in doubt.", "With a U this crystal's electrons have several states, which weren't searched again in the reference. That could therefore lie lower, so its energy, the well's depth and the field aren't given as values. Where a reference slides back into the crystal, it is relaxed again from a symmetric filling of the orbitals, which can leave it tens of meV per atom too high.", "The reference lies below the crystal, so the crystal is at best metastable.", "The remaining notes are on the crystal's structure and ground state.", "The magnetic order is undecided, since the states that were compared may fill their orbitals differently.", "In its magnetic order, a distortion strains the crystal by up to 0.4% and shifts atoms by up to 0.03 Å, which is averaged out in the structure that is given."]}, "run_times": {"this_property": ["r²SCAN+U relaxation, 2 runs (20 atoms, spin-polarised): 21 s (80 k-points, 2 steps) and 45 s (75 k-points, 12 steps) on 16 vCPUs (AMD EPYC).", "r²SCAN+U single point (20 atoms, 144 k-points, spin-polarised): 23 s on 16 vCPUs (AMD EPYC).", "r²SCAN+U single point with band energies, 3 runs (20 atoms, 144 k-points, spin-polarised): from 23 s (bands at 15 k-points) to 52 s (bands at 134 k-points) on 16 vCPUs, summing to 1.7 min.", "r²SCAN+U single point with Berry-phase polarisation, 5 runs (20 atoms, 75 k-points, spin-polarised): 81 s to 2.4 min each on 16 vCPUs (AMD EPYC), summing to 9.8 min.", "r²SCAN+U single point with Berry-phase polarisation, 2 runs (20 atoms, 75 k-points, spin-polarised): 19 to 21 s each on 16 vCPUs (AMD EPYC).", "Together these used 3.7 vCPU-hours."]}}